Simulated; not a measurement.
{"formula": "Y2Pd4ZnSi3", "space_group": "P-4m2", "property": "orbital make-up of the electronic states", "method": {"name": "r²SCAN, with Löwdin's projections of the states", "program": "our DFT code", "known_error": "In our tests on 61 crystals, our DFT code and VASP agreed within 0.05 eV on a centre and 1 point on a share nine times in ten, but another choice of orbitals often changes a share by 10 to 60% of itself, and typically moves a centre by 0.1 eV, or by 0.3 for an early metal's d and 0.7 for a metal's p."}, "notes": ["Our DFT code projects the states on free atoms' orbitals, made orthogonal by Löwdin's method, and our own script averages over energy, so counts and shares are approximate.", "A shell's centre is the mean energy of the middle 80% of its filled states, over all its element's atoms, and its marks are the means around their 10% and 90% points. Its count includes its share of the bonds, so a formally empty shell has one too.", "In our tests against measurement (in arXiv:1505.05245 and arXiv:2007.11150), r²SCAN put the d states of Zn and Cd 1.6 to 3.2 eV too high.", "Energies are from the Fermi level, and states are counted down to −12 eV, or −17 for Y 4d, Zn 3d and Si 3p. A shell may have gaps between its marks, so its centre is a mean and needn't be a level. Weight in a distant band can pull a mark far out, and the centre too.", "Densities of states are of both spins, and are converged to about 5%, except beside narrow peaks and in dips. Those at the Fermi level are averaged over about 0.1 eV, so beside a steep edge they take in its tail.", "The rest of the states lies in shells that aren't named, such as most elements' outer s, or in no orbital, as between the atoms. Most metals' empty p shells aren't projected on, so their neighbours' counts and shares take in part of that weight.", "The d shell of Y is wide enough to take in part of the neighbours' states, so its weight in the filled states and at the Fermi level can be too high."], "values": {"filled_shells": {"Y 4d": {"electrons_per_atom": 2.1, "centre_eV": -2.47, "lower_mark_eV": -7.2, "upper_mark_eV": -0.2}, "Pd 4d": {"electrons_per_atom": 9.3, "centre_eV": -3.98, "lower_mark_eV": -5.7, "upper_mark_eV": -2.3}, "Zn 3d": {"electrons_per_atom": 10.0, "centre_eV": -7.48, "lower_mark_eV": -7.6, "upper_mark_eV": -6.7}, "Si 3p": {"electrons_per_atom": 3.0, "centre_eV": -3.37, "lower_mark_eV": -5.9, "upper_mark_eV": -0.5}}, "states_at_the_fermi_level_per_eV_per_atom": 0.46, "mean_states_per_eV_per_atom_in_ranges_from_the_fermi_level": {"−1.5 to 0 eV": 0.5, "−0.3 to 0 eV": 0.55, "0 to 0.3 eV": 0.45, "0 to 1.5 eV": 0.37}, "shares_at_the_fermi_level_percent": {"Y 4d": 32, "Si 3p": 28, "Pd 4d": 23, "the rest": 17}, "states_at_the_fermi_level_per_eV_per_atom_of_its_element": {"Y 4d": 0.74, "Pd 4d": 0.26, "Zn 3d": 0.012, "Si 3p": 0.43}}, "structure": {"cell": {"a": 4.153, "c": 10.033}, "sites": [["Y", "2g", 0, 0.5, 0.2514], ["Pd", "1a", 0, 0, 0], ["Pd", "1b", 0.5, 0.5, 0], ["Pd", "2g", 0, 0.5, 0.6346], ["Zn", "1c", 0.5, 0.5, 0.5], ["Si", "1d", 0, 0, 0.5], ["Si", "2g", 0, 0.5, 0.8686]], "relaxed_in": "r²SCAN", "starting_structure": "a calculated one from the Alexandria database"}, "ground_state": {"method": "r²SCAN", "program": "our DFT code", "energy_above_hull_meV_per_atom": 34, "magnetic_order": "none"}, "notes_on_the_results": {"notes": ["Within 1.5 eV of the Fermi level the density of states, per eV and atom and averaged over about 0.1 eV, is highest (0.71) at −0.50 eV. It stays above half of that from −1.48 to +0.62 eV. Within 1.5 eV of the Fermi level it is lowest (0.29) at +1.15 eV."]}, "run_times": {"this_property": ["Our DFT code, r²SCAN single point with density of states (10 atoms, 324 k-points, 1,792-point k-mesh for the density of states): 27 s on 16 vCPUs (AMD EPYC)."]}}